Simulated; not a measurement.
{"formula": "Fe", "space_group": "Im-3m", "property": "relaxed structure and ground state", "method": {"name": "r²SCANh", "program": "dft", "in_general": "The crystal is relaxed with density functional theory in a plane-wave PAW code, using r²SCANh, a hybrid of r²SCAN with a tenth of exact exchange, with spin. DFT starts from a learned potential's guess (PET-MAD or PET-OMat) where that lies near the starting structure, and from the starting structure too where the guess goes far. A few collinear magnetic orders are tried wherever a moment survives, and the relaxation keeps the starting symmetry unless such an order lowers it. All this is at 0 K, for perfectly ordered crystals, without zero-point energy, spin–orbit coupling, a Hubbard U or long-range dispersion forces. Here r²SCAN relaxes each crystal first and searches its magnetic orders. r²SCANh then relaxes it again on a coarser k-mesh, and its energy is corrected to the usual mesh by the change that r²SCAN shows between the two. That leaves an error of about 2 meV per atom in an insulator, and up to 20 in a metal. Where both functionals give a crystal no moments and a gap of over 0.15 eV, and r²SCAN shows that the coarser mesh displaces its structure, that is corrected in the same way.", "caveats": ["In a magnetic alloy or element, r²SCANh has several states of the d orbitals, and one of lower symmetry may lie below this one. In our tests in HSE06 one did in four of eight such metals, by 0.04 to 0.21 eV per atom. Opposed spins can themselves lower the symmetry and reach such a state, so the difference between the two orders may be off by as much."]}, "notes": ["In a magnetic alloy or element, r²SCANh has several states of the d orbitals, and one of lower symmetry may lie below this one. In our tests in HSE06 one did in four of eight such metals, by 0.04 to 0.21 eV per atom. Opposed spins can themselves lower the symmetry and reach such a state, so the difference between the two orders may be off by as much.", "r²SCANh began from r²SCAN's result, and ran on a coarser k-mesh. Its energy is corrected to the usual mesh by the change that r²SCAN shows between the two, which in a metal leaves it uncertain by 5 to 20 meV per atom."], "values": {"volume_Å3_per_atom": 12.06, "density_g_per_cm3": 7.69, "formation_energy_eV_per_atom": 0.005, "band_gap_eV": 0.0, "magnetic_order": "ferromagnetic", "net_spin_moment_μB_per_formula_unit": 2.82, "largest_atomic_spin_moment_μB": 3.02}, "structure": {"cell": {"a": 2.889}, "sites": [["Fe", "2a", 0, 0, 0]], "relaxed_in": "r²SCANh", "starting_structure": "a measured one from the Crystallography Open Database", "before_relaxation": {"space_group": "Im-3m", "cell": {"a": 2.865}, "sites": [["Fe", "2a", 0, 0, 0]]}}, "measured": ["Measured at 298 K: a = 2.865 Å (Zhang and Guyot, Physics and Chemistry of Minerals, 1999; COD 9006587). The relaxed volume is 2.5% larger."], "notes_on_the_results": {"notes": ["Relaxed Fe: space group Im-3m, 1 atom in the primitive cell, 12.06 Å³ per atom, 7.69 g/cm³", "Neighbours: Fe has 14 Fe (8 at 2.50 and 6 at 2.89 Å).", "Formation energy: 0.005 eV per atom, from ferromagnetic bcc Fe (space group Im-3m).", "Magnetism: ferromagnetic, with a net moment of 2.82 μB per formula unit (μ₀M = 2.722 T). The moments within atomic spheres, whose radii are about 0.4 of each atom's shortest bond and so grow with it, are Fe 3.02 μB. r²SCAN searched the magnetic orders from seven collinear starts, and its best with opposed spins was then relaxed in r²SCANh too. In r²SCANh that lies 393 meV per Fe above parallel spins, give or take 20 on these k-meshes. In r²SCAN itself, the best order with opposed spins lies 365 meV per Fe above parallel spins.", "r²SCAN had relaxed the crystal to 11.77 Å³ per atom.", "Band gap (r²SCANh): none, so it is a metal."]}, "run_times": {"this_calculation": ["r²SCAN single point, 15 runs: from 1 s (1 atom, 10×10×10 k-mesh, spin-polarised) to 17 s (4 atoms, 2,000 k-points, spin-polarised, light settings) on 4 vCPUs, summing to 89 s.", "r²SCAN relaxation, 2 runs (1 atom, spin-polarised): 19 s (20×20×20 k-mesh, 7 steps) and 24 s (16,384 k-points, 4 steps) on 4 vCPUs (Intel Xeon).", "r²SCAN relaxation, 5 runs (spin-polarised): from 34 s (2 atoms, 3,872 k-points, 14 steps) to 1.8 min (2 atoms, 8,664 k-points, 7 steps) on 16 vCPUs (Intel Xeon), summing to 5.2 min.", "r²SCANh single point, 4 runs (spin-polarised): from 59 s (1 atom, 16×16×16 k-mesh) to 3.6 min (2 atoms, 2,048 k-points) on 16 vCPUs (AMD EPYC), summing to 8.1 min.", "r²SCANh relaxation, 3 runs (spin-polarised): from 4.9 min (2 atoms, 2,048 k-points, 2 steps) to 22 min (2 atoms, 2,048 k-points, 8 steps) on 16 vCPUs (AMD EPYC), summing to 39 min.", "Together these used 14 vCPU-hours."]}}